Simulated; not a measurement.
{"formula": "CaCoSi", "space_group": "P4/nmm", "property": "vacancy", "of": {"defect": "Co vacancy", "charge": 0}, "method": {"name": "r²SCAN+rVV10 supercell, relaxed in a fixed cell", "program": "dft", "known_error": "In 25 pure metals the vacancy's energy was 0.3 eV from the measured one on average and up to 1.1 eV off; no alloy or metallic compound was checked, and of magnetic compounds only two oxides, whose O vacancies were 0.3 and 0.9 eV too high."}, "notes": ["It is in a supercell of 48 atoms that repeats every 10.8 Å.", "The remaining notes are on the crystal's structure and ground state.", "r²SCAN puts the magnetic metals Cr, Fe and Co too low in energy beside many of their compounds, so one that has been made can seem unstable, most of all where that element is among its competing phases."], "caution": "Some of these results are doubtful; see the notes after them.", "values": {"formation_energy_with_its_atom_put_in_its_element_eV": 1.58, "the_same_with_no_atom_moved_eV": 2.09, "element_as": "ferromagnetic fcc Co (space group Fm-3m, lower in r²SCAN+rVV10 than its usual form)", "change_of_net_moment_muB": 0.0}, "structure": {"origin_choice": 2, "cell": {"a": 3.861, "c": 7.549}, "sites": [["Ca", "2c", 0.25, 0.25, 0.3159], ["Co", "2a", 0.75, 0.25, 0], ["Si", "2c", 0.25, 0.25, 0.845]], "relaxed_in": "r²SCAN+rVV10", "starting_structure": "a calculated one from the Materials Project"}, "ground_state": {"method": "r²SCAN+rVV10", "program": "dft", "energy_above_hull_meV_per_atom": 19, "magnetic_order": "none"}, "notes_on_the_results": {"notes": ["Relaxing moves the nearest atoms: 4 Si by 0.22 Å inwards. The distances that shorten by 0.4 Å or more, to under 3.6 Å, are 4 Si–Si from 3.60 to 3.16 Å.", "A learned potential (PET-OMat) gave DFT its first guess, and found no other low minimum by pushing the atoms around this vacancy.", "The crystal lies above a mixture that has elemental Co, so Co's chemical potential in it may be above the element's, which would raise the energy by as much."]}, "run_times": {"this_property": ["The learned potential PET-OMat, relaxations of a supercell with a vacancy (47 atoms, 1 defect position): 29 s on 16 vCPUs (AMD EPYC).", "r²SCAN+rVV10 relaxation in a fixed cell, 2 runs (16 k-points): 21 s (48 atoms, 4 steps) and 24 s (47 atoms, 5 steps) on 16 vCPUs (AMD EPYC).", "r²SCAN+rVV10 single point, 4 runs (47 atoms): from 15 s (16 k-points) to 64 s (192 k-points) on 16 vCPUs (AMD EPYC), summing to 2.8 min.", "r²SCAN+rVV10 single point, 2 runs (6 atoms): 4 s (128 k-points) and 17 s (1,536 k-points) on 4 vCPUs (AMD EPYC).", "Together these used 65 vCPU-minutes.", "Its runs, timed or not, include those on the perfect crystal, but not any shared ones behind its element's energy."]}}